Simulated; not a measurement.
{"series": "Core levels after adsorption of N2O on the metals, nitrides and oxides that meet in selective deposition", "what_changes": "the surface", "about": "These values are gathered from the members' own records, and the series may have further members that aren't given here. A pair of members is compared in the methods that have both. The methods disagree on it if two put it in opposite orders, each by more than any stated margin, and it's otherwise too close to tell if one is within that margin. Signs are counted likewise. A percentage is null where the mean size is within the margin. Agreement between methods doesn't show that they're right.", "quantities": [{"quantity": "O 1s binding energy from the Fermi level, in eV", "methods_and_checks": ["Plane-wave PAW DFT in VASP 6.6.1, as the difference of total energies with and without a core hole, corrected on a surface for the hole's periodic images. Each functional takes the same structure, which r²SCAN+rVV10 in our DFT code relaxed, mostly from a learned potential's proposal. Each element's binding energies are tied to one measured line, so the functionals' agreement on their size shows little, and it's their changes between members that test them. The runs have a frozen core, and on our test molecules r²SCAN's 2p shifts of Al, Si, P and S were on average 6 to 7% larger than all-electron PySCF's, by up to 0.6 eV, and some metals' were off by as large a share or more. A small shift whose initial- and final-state parts nearly cancel can be off by a larger one. A member with unlike atoms of an element gives the sort that its note names. Unless the quantity names an element, that atom can be of another element from one member to the next, as the one that binds comes first. Outside metals each face has its own zero, its vacuum level, so a change of binding energy between faces includes that of their potentials, and spectra wouldn't show it as it stands. Members can differ in their site and coverage, and their own records have the known errors."], "members": [{"member": "bare Co(0001)", "note": "1s of O in N2O, bonded to N, and to Co of the surface", "r²SCAN": 530.1, "RPBE": 530.18, "PBEsol": 530.35}, {"member": "bare Ru(0001)", "note": "1s of O in N2O, bonded to N, and to Ru of the surface", "r²SCAN": 530.1, "RPBE": 530.21, "PBEsol": 530.38}, {"member": "Ru(0001), with a quarter layer of O in hcp hollows (2×2)", "note": "1s of O in N2O, bonded to N", "r²SCAN": 533.45, "RPBE": 533.36, "PBEsol": 533.38}, {"member": "bare Mo(110)", "note": "1s of O in N2O, bonded to N, and to Mo of the surface", "r²SCAN": 531.0, "RPBE": 531.04, "PBEsol": 531.2}, {"member": "Mo(110), with half a layer of O in threefold hollows (2×1)", "note": "1s of O in N2O, bonded to N, and to Mo of the surface", "r²SCAN": 530.85, "RPBE": 530.9, "PBEsol": 531.06}, {"member": "bare W(110)", "note": "1s of O in N2O, bonded to N, and to W of the surface; its sort is unchecked against measurements", "r²SCAN": 530.62, "RPBE": 530.7, "PBEsol": 530.88}, {"member": "bare TiN(100)", "note": "1s of O in N2O, bonded to N, and to Ti of the surface; its sort is unchecked against measurements", "r²SCAN": 531.51, "RPBE": 531.44, "PBEsol": 531.57}], "agreement": {"margin": 0.1, "all methods": {"on_each_member's_sign": {"agree": 7, "disagree": 0}, "on_each_pair's_order": {"agree": 20, "disagree": 0, "too_close_to_tell": 1}}, "RPBE against r²SCAN": {"on_each_member's_sign": {"agree": 7, "disagree": 0}, "on_each_pair's_order": {"agree": 20, "disagree": 0, "too_close_to_tell": 1}, "mean_difference": 0.0286, "mean_absolute_difference_as_percent_of_the_mean_size": 0.0, "mean_absolute_difference_in_changes_between_members_as_percent_of_their_mean_size": 7.1}, "PBEsol against r²SCAN": {"on_each_member's_sign": {"agree": 7, "disagree": 0}, "on_each_pair's_order": {"agree": 20, "disagree": 0, "too_close_to_tell": 1}, "mean_difference": 0.17, "mean_absolute_difference_as_percent_of_the_mean_size": 0.0, "mean_absolute_difference_in_changes_between_members_as_percent_of_their_mean_size": 11.3}}}, {"quantity": "shift from free N2O's O bonded to N, in eV", "methods_and_checks": ["Plane-wave PAW DFT in VASP 6.6.1, as the difference of total energies with and without a core hole, corrected on a surface for the hole's periodic images. Each functional takes the same structure, which r²SCAN+rVV10 in our DFT code relaxed, mostly from a learned potential's proposal. Each element's binding energies are tied to one measured line, so the functionals' agreement on their size shows little, and it's their changes between members that test them. The runs have a frozen core, and on our test molecules r²SCAN's 2p shifts of Al, Si, P and S were on average 6 to 7% larger than all-electron PySCF's, by up to 0.6 eV, and some metals' were off by as large a share or more. A small shift whose initial- and final-state parts nearly cancel can be off by a larger one. A member with unlike atoms of an element gives the sort that its note names. Unless the quantity names an element, that atom can be of another element from one member to the next, as the one that binds comes first. Outside metals each face has its own zero, its vacuum level, so a change of binding energy between faces includes that of their potentials, and spectra wouldn't show it as it stands. Members can differ in their site and coverage, and their own records have the known errors."], "members": [{"member": "bare Co(0001)", "note": "1s of O in N2O, bonded to N, and to Co of the surface; counted from free N2O's O bonded to N", "r²SCAN": -6.69, "RPBE": -6.68, "PBEsol": -6.36}, {"member": "bare Ru(0001)", "note": "1s of O in N2O, bonded to N, and to Ru of the surface; counted from free N2O's O bonded to N", "r²SCAN": -6.66, "RPBE": -6.57, "PBEsol": -6.26}, {"member": "Ru(0001), with a quarter layer of O in hcp hollows (2×2)", "note": "1s of O in N2O, bonded to N; counted from free N2O's O bonded to N", "r²SCAN": -3.14, "RPBE": -3.26, "PBEsol": -3.13}, {"member": "bare Mo(110)", "note": "1s of O in N2O, bonded to N, and to Mo of the surface; counted from free N2O's O bonded to N", "r²SCAN": -6.17, "RPBE": -6.16, "PBEsol": -5.89}, {"member": "Mo(110), with half a layer of O in threefold hollows (2×1)", "note": "1s of O in N2O, bonded to N, and to Mo of the surface; counted from free N2O's O bonded to N", "r²SCAN": -5.86, "RPBE": -5.84, "PBEsol": -5.61}, {"member": "bare W(110)", "note": "1s of O in N2O, bonded to N, and to W of the surface; counted from free N2O's O bonded to N; its sort is unchecked against measurements", "r²SCAN": -6.27, "RPBE": -6.25, "PBEsol": -6.03}, {"member": "bare TiN(100)", "note": "1s of O in N2O, bonded to N, and to Ti of the surface; counted from free N2O's O bonded to N; its sort is unchecked against measurements", "r²SCAN": -7.59, "RPBE": -7.58, "PBEsol": -7.35}, {"member": "hydroxylated monoclinic HfO₂(-111), with 2.3 terminal OH and 2.3 bridging OH per nm²", "note": "1s of O in N2O, bonded to N, and to Hf of the surface; counted from free N2O's O bonded to N; its own record has a doubt; its sort is unchecked against measurements. Its energy was slow to settle, probably as electrons drifted into a level that the hole pulls down, so every functional's value may include some or all of that transfer.", "HSE06": -0.97, "PBEsol": -1.17}]}, {"quantity": "N 1s binding energy from the Fermi level, in eV", "methods_and_checks": ["Plane-wave PAW DFT in VASP 6.6.1, as the difference of total energies with and without a core hole, corrected on a surface for the hole's periodic images. Each functional takes the same structure, which r²SCAN+rVV10 in our DFT code relaxed, mostly from a learned potential's proposal. Each element's binding energies are tied to one measured line, so the functionals' agreement on their size shows little, and it's their changes between members that test them. The runs have a frozen core, and on our test molecules r²SCAN's 2p shifts of Al, Si, P and S were on average 6 to 7% larger than all-electron PySCF's, by up to 0.6 eV, and some metals' were off by as large a share or more. A small shift whose initial- and final-state parts nearly cancel can be off by a larger one. A member with unlike atoms of an element gives the sort that its note names. Unless the quantity names an element, that atom can be of another element from one member to the next, as the one that binds comes first. Outside metals each face has its own zero, its vacuum level, so a change of binding energy between faces includes that of their potentials, and spectra wouldn't show it as it stands. Members can differ in their site and coverage, and their own records have the known errors."], "members": [{"member": "bare Co(0001)", "note": "1s of N in N2O, bonded to N, and to 3 Co of the surface", "r²SCAN": 397.76, "RPBE": 397.83, "PBEsol": 398.05}, {"member": "bare Ru(0001)", "note": "1s of N in N2O, bonded to N, and to 3 Ru of the surface", "r²SCAN": 398.14, "RPBE": 398.21, "PBEsol": 398.43}, {"member": "Ru(0001), with a quarter layer of O in hcp hollows (2×2)", "note": "1s of N in N2O, bonded to N, and to Ru of the surface", "r²SCAN": 400.53, "RPBE": 400.32, "PBEsol": 400.47}, {"member": "bare Mo(110)", "note": "1s of N in N2O, bonded to O and N, and to 3 Mo of the surface", "r²SCAN": 400.37, "RPBE": 400.41, "PBEsol": 400.63}, {"member": "Mo(110), with half a layer of O in threefold hollows (2×1)", "note": "1s of N in N2O, bonded to O and N, and to 2 Mo of the surface", "r²SCAN": 400.51, "RPBE": 400.49, "PBEsol": 400.69}, {"member": "bare W(110)", "note": "1s of N in N2O, bonded to N, and to 3 W of the surface; its sort is unchecked against measurements", "r²SCAN": 397.82, "RPBE": 397.91, "PBEsol": 398.12}, {"member": "bare TiN(100)", "note": "1s of N in N2O, bonded to N and O, and to Ti of the surface; its sort is unchecked against measurements", "r²SCAN": 401.21, "RPBE": 401.04, "PBEsol": 401.21}]}, {"quantity": "shift from free N2O's N bonded to N, in eV", "methods_and_checks": ["Plane-wave PAW DFT in VASP 6.6.1, as the difference of total energies with and without a core hole, corrected on a surface for the hole's periodic images. Each functional takes the same structure, which r²SCAN+rVV10 in our DFT code relaxed, mostly from a learned potential's proposal. Each element's binding energies are tied to one measured line, so the functionals' agreement on their size shows little, and it's their changes between members that test them. The runs have a frozen core, and on our test molecules r²SCAN's 2p shifts of Al, Si, P and S were on average 6 to 7% larger than all-electron PySCF's, by up to 0.6 eV, and some metals' were off by as large a share or more. A small shift whose initial- and final-state parts nearly cancel can be off by a larger one. A member with unlike atoms of an element gives the sort that its note names. Unless the quantity names an element, that atom can be of another element from one member to the next, as the one that binds comes first. Outside metals each face has its own zero, its vacuum level, so a change of binding energy between faces includes that of their potentials, and spectra wouldn't show it as it stands. Members can differ in their site and coverage, and their own records have the known errors."], "members": [{"member": "bare Co(0001)", "note": "1s of N in N2O, bonded to N, and to 3 Co of the surface; counted from free N2O's N bonded to N", "r²SCAN": -5.75, "RPBE": -5.66, "PBEsol": -5.31}, {"member": "bare Ru(0001)", "note": "1s of N in N2O, bonded to N, and to 3 Ru of the surface; counted from free N2O's N bonded to N", "r²SCAN": -5.33, "RPBE": -5.19, "PBEsol": -4.87}, {"member": "Ru(0001), with a quarter layer of O in hcp hollows (2×2)", "note": "1s of N in N2O, bonded to N, and to Ru of the surface; counted from free N2O's N bonded to N", "r²SCAN": -2.78, "RPBE": -2.93, "PBEsol": -2.7}, {"member": "bare Mo(110)", "note": "1s of N in N2O, bonded to N, and to 3 Mo of the surface; counted from free N2O's N bonded to N", "r²SCAN": -6.01, "RPBE": -5.88, "PBEsol": -5.58}, {"member": "Mo(110), with half a layer of O in threefold hollows (2×1)", "note": "1s of N in N2O, bonded to N, and to 2 Mo of the surface; counted from free N2O's N bonded to N", "r²SCAN": -6.22, "RPBE": -6.09, "PBEsol": -5.83}, {"member": "bare W(110)", "note": "1s of N in N2O, bonded to N, and to 3 W of the surface; counted from free N2O's N bonded to N; its sort is unchecked against measurements", "r²SCAN": -5.78, "RPBE": -5.68, "PBEsol": -5.43}, {"member": "bare TiN(100)", "note": "1s of N in N2O, bonded to N, and to Ti of the surface; counted from free N2O's N bonded to N; its sort is unchecked against measurements", "r²SCAN": -8.1, "RPBE": -8.03, "PBEsol": -7.8}, {"member": "hydroxylated monoclinic HfO₂(-111), with 2.3 terminal OH and 2.3 bridging OH per nm²", "note": "1s of N in N2O, bonded to N; counted from free N2O's N bonded to N; its own record has a doubt; its sort is unchecked against measurements. Its energy was slow to settle, probably as electrons drifted into a level that the hole pulls down, so every functional's value may include some or all of that transfer.", "r²SCAN": -1.32, "HSE06": -1.08, "PBEsol": -1.4}], "agreement": {"margin": 0.1, "all methods": {"on_each_member's_sign": {"agree": 8, "disagree": 0}, "on_each_pair's_order": {"agree": 27, "disagree": 0, "too_close_to_tell": 1}}, "PBEsol against r²SCAN": {"on_each_member's_sign": {"agree": 8, "disagree": 0}, "on_each_pair's_order": {"agree": 27, "disagree": 0, "too_close_to_tell": 1}, "mean_difference": 0.296, "mean_absolute_difference_as_percent_of_the_mean_size": 6.1, "mean_absolute_difference_in_changes_between_members_as_percent_of_their_mean_size": 9.0}, "RPBE against r²SCAN": {"on_each_member's_sign": {"agree": 7, "disagree": 0}, "on_each_pair's_order": {"agree": 20, "disagree": 0, "too_close_to_tell": 1}, "mean_difference": 0.0729, "mean_absolute_difference_as_percent_of_the_mean_size": 2.0, "mean_absolute_difference_in_changes_between_members_as_percent_of_their_mean_size": 5.7}}}, {"quantity": "shift from free N2O's N bonded to N and O, in eV", "methods_and_checks": ["Plane-wave PAW DFT in VASP 6.6.1, as the difference of total energies with and without a core hole, corrected on a surface for the hole's periodic images. Each functional takes the same structure, which r²SCAN+rVV10 in our DFT code relaxed, mostly from a learned potential's proposal. Each element's binding energies are tied to one measured line, so the functionals' agreement on their size shows little, and it's their changes between members that test them. The runs have a frozen core, and on our test molecules r²SCAN's 2p shifts of Al, Si, P and S were on average 6 to 7% larger than all-electron PySCF's, by up to 0.6 eV, and some metals' were off by as large a share or more. A small shift whose initial- and final-state parts nearly cancel can be off by a larger one. A member with unlike atoms of an element gives the sort that its note names. Unless the quantity names an element, that atom can be of another element from one member to the next, as the one that binds comes first. Outside metals each face has its own zero, its vacuum level, so a change of binding energy between faces includes that of their potentials, and spectra wouldn't show it as it stands. Members can differ in their site and coverage, and their own records have the known errors."], "members": [{"member": "bare Co(0001)", "note": "1s of N in N2O, bonded to N and O, and to Co of the surface; counted from free N2O's N bonded to N and O", "r²SCAN": -8.41, "RPBE": -8.18, "PBEsol": -7.88}, {"member": "bare Ru(0001)", "note": "1s of N in N2O, bonded to N and O, and to Ru of the surface; counted from free N2O's N bonded to N and O", "r²SCAN": -8.48, "RPBE": -8.21, "PBEsol": -7.93}, {"member": "Ru(0001), with a quarter layer of O in hcp hollows (2×2)", "note": "1s of N in N2O, bonded to N and O; counted from free N2O's N bonded to N and O", "r²SCAN": -4.54, "RPBE": -4.6, "PBEsol": -4.4}, {"member": "bare Mo(110)", "note": "1s of N in N2O, bonded to O and N, and to 3 Mo of the surface; counted from free N2O's N bonded to N and O", "r²SCAN": -7.59, "RPBE": -7.33, "PBEsol": -7.02}, {"member": "Mo(110), with half a layer of O in threefold hollows (2×1)", "note": "1s of N in N2O, bonded to O and N, and to 2 Mo of the surface; counted from free N2O's N bonded to N and O", "r²SCAN": -7.0, "RPBE": -6.8, "PBEsol": -6.55}, {"member": "bare W(110)", "note": "1s of N in N2O, bonded to N and O, and to 2 W of the surface; counted from free N2O's N bonded to N and O; its sort is unchecked against measurements", "r²SCAN": -7.82, "RPBE": -7.59, "PBEsol": -7.35}, {"member": "bare TiN(100)", "note": "1s of N in N2O, bonded to N and O, and to Ti of the surface; counted from free N2O's N bonded to N and O; its sort is unchecked against measurements", "r²SCAN": -8.68, "RPBE": -8.52, "PBEsol": -8.27}, {"member": "hydroxylated monoclinic HfO₂(-111), with 2.3 terminal OH and 2.3 bridging OH per nm²", "note": "1s of N in N2O, bonded to N and O; counted from free N2O's N bonded to N and O; its own record has a doubt; its sort is unchecked against measurements. Its energy was slow to settle, probably as electrons drifted into a level that the hole pulls down, so every functional's value may include some or all of that transfer. Its values, but for PBEsol's, are from a second start, which stops sooner, with less transfer of electrons, and where a transfer is real the first may be the better.", "HSE06": -1.44, "PBEsol": -1.94}]}, {"quantity": "shift from the substrate's own line, of a surface atom that the species has changed, in eV", "methods_and_checks": ["Plane-wave PAW DFT in VASP 6.6.1, as the difference of total energies with and without a core hole, corrected on a surface for the hole's periodic images. Each functional takes the same structure, which r²SCAN+rVV10 in our DFT code relaxed, mostly from a learned potential's proposal. Each element's binding energies are tied to one measured line, so the functionals' agreement on their size shows little, and it's their changes between members that test them. The runs have a frozen core, and on our test molecules r²SCAN's 2p shifts of Al, Si, P and S were on average 6 to 7% larger than all-electron PySCF's, by up to 0.6 eV, and some metals' were off by as large a share or more. A small shift whose initial- and final-state parts nearly cancel can be off by a larger one. A member with unlike atoms of an element gives the sort that its note names. Unless the quantity names an element, that atom can be of another element from one member to the next, as the one that binds comes first. Outside metals each face has its own zero, its vacuum level, so a change of binding energy between faces includes that of their potentials, and spectra wouldn't show it as it stands. Members can differ in their site and coverage, and their own records have the known errors."], "members": [{"member": "bare Co(0001)", "note": "2p3/2 of surface Co bonded to 9 Co, and to O of the species; its own record has a doubt", "r²SCAN": 0.03, "RPBE": -0.06, "PBEsol": -0.07}, {"member": "bare Ru(0001)", "note": "3d5/2 of surface Ru bonded to 9 Ru, and to N of the species", "r²SCAN": -0.17, "RPBE": -0.17, "PBEsol": -0.15}, {"member": "Ru(0001), with a quarter layer of O in hcp hollows (2×2)", "note": "3d5/2 of surface Ru bonded to 9 Ru, and to N of the species", "r²SCAN": -0.26, "RPBE": -0.23, "PBEsol": -0.21}, {"member": "bare Mo(110)", "note": "3d5/2 of surface Mo bonded to 10 Mo, and to 2 N of the species", "r²SCAN": -0.11, "RPBE": -0.13, "PBEsol": -0.13}, {"member": "Mo(110), with half a layer of O in threefold hollows (2×1)", "note": "3d5/2 of surface Mo bonded to O and 10 Mo, and to N of the species", "r²SCAN": 0.16, "RPBE": 0.11, "PBEsol": 0.1}, {"member": "bare W(110)", "note": "4f7/2 of surface W bonded to 10 W, and to O and 2 N of the species; its sort is unchecked against measurements", "r²SCAN": 0.31, "RPBE": 0.29, "PBEsol": 0.29}, {"member": "bare TiN(100)", "note": "2p3/2 of surface Ti bonded to 5 N, and to 2 N of the species; its sort is unchecked against measurements", "r²SCAN": 0.35, "RPBE": 0.26, "PBEsol": 0.23}, {"member": "hydroxylated monoclinic HfO₂(-111), with 2.3 terminal OH and 2.3 bridging OH per nm²", "note": "4f7/2 of surface Hf bonded to 6 O, and to O of the species; its sort is unchecked against measurements", "r²SCAN": 0.21, "HSE06": 0.23, "PBEsol": 0.21}], "agreement": {"margin": 0.1, "all methods": {"on_each_member's_sign": {"agree": 6, "disagree": 0, "too_close_to_tell": 2}, "on_each_pair's_order": {"agree": 19, "disagree": 0, "too_close_to_tell": 9}}, "PBEsol against r²SCAN": {"on_each_member's_sign": {"agree": 6, "disagree": 0, "too_close_to_tell": 2}, "on_each_pair's_order": {"agree": 19, "disagree": 0, "too_close_to_tell": 9}, "mean_difference": -0.0312, "mean_absolute_difference_as_percent_of_the_mean_size": 24.4, "mean_absolute_difference_in_changes_between_members_as_percent_of_their_mean_size": 25.4}, "RPBE against r²SCAN": {"on_each_member's_sign": {"agree": 6, "disagree": 0, "too_close_to_tell": 1}, "on_each_pair's_order": {"agree": 16, "disagree": 0, "too_close_to_tell": 5}, "mean_difference": -0.0343, "mean_absolute_difference_as_percent_of_the_mean_size": 21.6, "mean_absolute_difference_in_changes_between_members_as_percent_of_their_mean_size": 18.6}}}]}